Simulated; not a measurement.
{"formula": "AgGaGeSe4", "space_group": "I-4", "property": "infrared spectrum", "method": {"name": "r²SCAN+rVV10, from the harmonic vibrations at Γ and the Born charges, with the response to a field in r²SCAN", "program": "dft", "known_error": "In our tests of r²SCAN on 200 measured infrared and Raman lines of 41 crystals, half of the frequencies were within 1.6% and nine in ten within 7%, soft ones worst, but no intensity was compared with a measurement."}, "notes": ["By symmetry, the optical modes are 3A, seen in Raman spectra alone; and 5B + 5E, seen in both Raman and infrared spectra.", "Only a few kinds of bond are examined in naming a mode's motion, so it may also stretch others.", "The lines are at their harmonic, transverse frequencies. Stability away from Γ wasn't calculated. Intensities are areas, averaged over directions and for a mole of the formula as it's written. A relative one has the largest as 100, and is null where symmetry forbids the line. Brackets give the direction of the field that is absorbed. Only the main shares of the kinetic energy are given.", "The remaining notes are on the crystal's structure and ground state.", "r²SCAN+rVV10 puts Cu's and Ag's filled d levels too high, so such a compound's gap is typically 0.6 to 1.1 eV too narrow, and can close."], "caution": "The crystal's structure or ground state is in some doubt; see the notes after the results.", "structure": {"cell": {"a": 5.887, "c": 10.25}, "sites": [["Ag", "2a", 0, 0, 0], ["Ga", "2b", 0, 0, 0.5], ["Ge", "2c", 0, 0.5, 0.25], ["Se", "8g", 0.2343, 0.2349, 0.3615]], "relaxed_in": "r²SCAN+rVV10", "starting_structure": "a calculated one from the Alexandria database"}, "values": {"infrared_active_lines": 10, "strongest_line_cm-1": 241, "its_intensity_km_per_mol": 447, "total_intensity_km_per_mol": 1147, "highest_polar_longitudinal_frequency_cm-1": 292, "lines": [{"frequency_cm-1": 48, "symmetry": "E (⊥ c)", "relative_intensity": 2, "raman_active": true, "kinetic_energy": "Se 47%, Ag 45%"}, {"frequency_cm-1": 67, "symmetry": "B (∥ c)", "relative_intensity": 0, "raman_active": true, "kinetic_energy": "Ag 59%, Se 19%, Ga 18%"}, {"frequency_cm-1": 101, "symmetry": "E (⊥ c)", "relative_intensity": 3, "raman_active": true, "kinetic_energy": "Se 51%, Ga 28%"}, {"frequency_cm-1": 128, "symmetry": "B (∥ c)", "relative_intensity": 7, "raman_active": true, "kinetic_energy": "Se 71%, Ge 25%"}, {"frequency_cm-1": 131, "symmetry": "A", "relative_intensity": null, "raman_active": true, "kinetic_energy": "Se 100%"}, {"frequency_cm-1": 151, "symmetry": "E (⊥ c)", "relative_intensity": 9, "raman_active": true, "kinetic_energy": "Se 61%, Ag 30%"}, {"frequency_cm-1": 162, "symmetry": "B (∥ c)", "relative_intensity": 11, "raman_active": true, "kinetic_energy": "Se 56%, Ga 21%, Ag 17%"}, {"frequency_cm-1": 177, "symmetry": "A", "relative_intensity": null, "raman_active": true, "kinetic_energy": "Se 100%"}, {"frequency_cm-1": 208, "symmetry": "A", "relative_intensity": null, "raman_active": true, "kinetic_energy": "Se 100%"}, {"frequency_cm-1": 240, "symmetry": "B (∥ c)", "relative_intensity": 53, "raman_active": true, "kinetic_energy": "Se 50%, Ge 50%", "motion": "stretches Ge–Se"}, {"frequency_cm-1": 241, "symmetry": "E (⊥ c)", "relative_intensity": 100, "raman_active": true, "kinetic_energy": "Ga 50%, Se 48%", "motion": "stretches Ga–Se"}, {"frequency_cm-1": 253, "symmetry": "B (∥ c)", "relative_intensity": 16, "raman_active": true, "kinetic_energy": "Ga 48%, Se 48%", "motion": "stretches Ga–Se"}, {"frequency_cm-1": 279, "symmetry": "E (⊥ c)", "relative_intensity": 56, "raman_active": true, "kinetic_energy": "Ge 60%, Se 37%", "motion": "stretches Ge–Se"}]}, "ground_state": {"method": "r²SCAN+rVV10", "program": "dft", "energy_above_hull_meV_per_atom": 8, "magnetic_order": "none"}, "notes_on_the_results": {"notes": ["The Born charges, as means over directions and each element's atoms, are 1.05 for Ag, 2.70 for Ga, 2.80 for Ge and −1.64 for Se. A line's dipole needn't follow from the mean Born charges, since their principal values run from −2.54 to −0.98 for Se.", "The remaining notes are on the crystal's structure and ground state.", "The crystal lies 8 meV per atom above another structure of this formula, one from our own calculations in space group I-4 too but with its atoms arranged differently."]}, "run_times": {"this_property": ["r²SCAN+rVV10 finite-difference Γ-point phonons with their ground state (7 atoms, 5×5×5 k-mesh): 54 s on 16 vCPUs (Intel Xeon).", "r²SCAN DFPT permittivity and Born charges with their ground state (7 atoms, 5×5×5 k-mesh, further k-points of its own for the field's response): 17 s on 16 vCPUs (AMD EPYC).", "Together these used 19 vCPU-minutes."]}}